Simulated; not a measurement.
{"formula": "Mg3Al14O24", "space_group": "Cm", "property": "point defect", "of": {"defect": "Li on Mg's site", "site": ["Mg", "2a", 0, 0, 0]}, "method": {"name": "HSE06 supercell at one k-point, with the atoms held where r²SCAN left them after a search in PBEsol, and corrected for its size", "program": "VASP 6.6.1, with our DFT code for the band gap and the permittivities, and pydefect 0.10.1 for the correction", "known_error": "Only two deep acceptors' levels were checked, which were 0.06 and 0.13 eV deeper than measured."}, "notes": ["Only the nearest neighbours are listed, so longer bonds may be left out.", "The remaining notes are on the crystal's structure and ground state.", "The gap in r²SCAN is typically 20 to 30% too narrow, by our tests."], "caution": "Some of these results are doubtful; see the notes after them.", "values": {"host_band_gap_eV": 6.43, "stable_charges": null, "transition_levels": [{"charges": "0/-1", "above_valence_band_eV": null, "below_conduction_band_eV": null}]}, "structure": {"cell": {"a": 18.573, "b": 5.679, "c": 8.019, "beta": 114.62}, "sites": [["Mg", "2a", 0, 0, 0], ["Mg", "2a", 0.1724, 0, 0.4174], ["Mg", "2a", 0.5067, 0, 0.755], ["Al", "2a", 0.0913, 0, 0.7106], ["Al", "2a", 0.3333, 0, 0.3383], ["Al", "2a", 0.4166, 0, 0.0467], ["Al", "2a", 0.588, 0, 0.2076], ["Al", "2a", 0.668, 0, 0.672], ["Al", "2a", 0.752, 0, 0.3736], ["Al", "2a", 0.8396, 0, 0.0851], ["Al", "2a", 0.9195, 0, 0.5448], ["Al", "4b", 0.004, 0.2481, 0.3804], ["Al", "4b", 0.1732, 0.2453, 0.0374], ["Al", "4b", 0.3337, 0.242, 0.7231], ["O", "2a", 0.0773, 0, 0.462], ["O", "2a", 0.0963, 0, 0.953], ["O", "2a", 0.2467, 0, 0.1356], ["O", "2a", 0.2669, 0, 0.6333], ["O", "2a", 0.4134, 0, 0.8079], ["O", "2a", 0.4235, 0, 0.2989], ["O", "2a", 0.5816, 0, 0.4526], ["O", "2a", 0.5979, 0, 0.9872], ["O", "2a", 0.7517, 0, 0.1263], ["O", "2a", 0.7557, 0, 0.6238], ["O", "2a", 0.9064, 0, 0.7604], ["O", "2a", 0.9242, 0, 0.3048], ["O", "4b", 0.0005, 0.2216, 0.608], ["O", "4b", 0.0052, 0.2798, 0.151], ["O", "4b", 0.1614, 0.2519, 0.7937], ["O", "4b", 0.1711, 0.2807, 0.279], ["O", "4b", 0.3358, 0.2706, 0.4615], ["O", "4b", 0.3471, 0.2528, 0.9654]], "relaxed_in": "r²SCAN", "starting_structure": "a calculated one from the Materials Project"}, "ground_state": {"method": "r²SCAN", "program": "our DFT code", "energy_above_hull_meV_per_atom": 21, "magnetic_order": "none"}, "notes_on_the_results": {"notes": ["Charges from +1 to −1 were calculated, in a supercell of 82 atoms whose images lie 9.7 Å apart. There, at one mean-value k-point, away from Γ, VASP relaxed ten defect structures with PBEsol, and then, with r²SCAN, the best at each charge that the defect held. A relaxation stops, often at its first step in the second functional, once it is predicted to gain under 4 meV more in the first or 8 meV in the second, and that gain is counted. One that runs out of steps may have up to 50 meV left. The size correction (after Kumagai and Oba) uses a static permittivity of 8.1 to 8.6 by axis. Of three sites it is on the one that is lowest at a charge of −1, by 0.09 and 0.28 eV in PBEsol. Its other charges were started only there, and on another site its levels may differ.", "VASP then ran HSE06 on two of the defect's structures and on the perfect cell, with the atoms held. Those are the states that were stable in r²SCAN or might become so, and the hybrid hasn't tested any other charge. The valence-band top is the perfect cell's highest level, moved by r²SCAN's step from its k-point to the true top, and the gap of 6.4 eV is HSE06's by our DFT code.", "The study in r²SCAN has these doubts. A hole traps itself beside it by 0.88 eV, and in the perfect crystal by 1.22 eV, so the defect hardly binds it, and the energy and levels at a charge of 0 aren't counted. The hybrid ran only on its structures, so a level beside a charge of 0 isn't settled here either.", "As the Fermi level rises through the gap, the defect's charge seems to go from 0 to −1. (0/−1) isn't settled: at a charge of 0, the study in r²SCAN, with self-interaction taken out, traps its hole, and the hybrid binds it less than that study does, and by under 0.6 eV if at all, on a structure from that study. It isn't known whether the defect can turn positive.", "Counting from the valence-band top, the study from r²SCAN's energies, in the same gap, has (0/−1) at 0.88 eV. That study's energy at a charge of 0 isn't plain r²SCAN's, whose self-interaction tends to spread a carrier. The trapped hole's energy is taken from its orbital, as calculated in the same structure without that carrier. Not all of that study's levels are settled.", "At a charge of −1, it has 4 O at 1.98 to 2.02 Å, where Mg had 4 O at 1.98 Å.", "With self-interaction taken out, the study in r²SCAN traps a hole 0.88 eV from the valence-band top, at a charge of 0. Methods can differ by half an eV or more on such a carrier, even on one structure.", "These further numbers aren't settled. A state at a charge of 0 isn't counted, since a carrier is bound less than in r²SCAN with its self-interaction taken out. If it is counted, then by HSE06's own states, at 0 and −1, (0/−1) lies 0.03 eV above the valence-band top.", "No starting structure put a second hole into the first one's distortion, so a state with two may lie lower than any here, which would deepen its level or add one.", "HSE06 often makes so wide a gap too narrow, by a few tenths of an eV or, in the widest, by over 2 eV, so levels may lie further from one edge or both than is given, and one just inside the true gap may be missed."]}, "run_times": {"this_property": ["Our DFT code, r²SCAN single point (41 atoms, 24 k-points): 41 s on 4 vCPUs (Intel Xeon).", "Our DFT code, HSE06 single point (41 atoms, 16 k-points): 83 s on 16 vCPUs (AMD EPYC).", "Our DFT code, r²SCAN single point with band energies (41 atoms, 48 k-points, bands at 4 k-points): 14 s on 16 vCPUs (AMD EPYC).", "Our DFT code, r²SCAN DFPT Γ-point phonons, permittivity and Born charges with their ground state (41 atoms, 24 k-points, further k-points of its own for the field's response): 1.9 min on 16 vCPUs (AMD EPYC).", "pydefect, finite-size charge corrections, 13 runs: 2 to 3 s each on 4 vCPUs (AMD EPYC), summing to 28 s.", "Its runs, timed or not, include those on the perfect crystal, and the semilocal search for the defect's structures."]}}